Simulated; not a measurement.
{"formula": "Sr4Fe3ReO12", "space_group": "Im-3m", "property": "electric field gradients and quadrupole couplings", "method": {"name": "r²SCAN+U (U = 2.5 eV on Fe)", "program": "dft", "known_error": "In our tests on 74 crystals, none a known magnet or with a U, 83 quadrupole couplings lay typically 10% from the measured ones, but small ones can be far off, and in four salts with nearly degenerate d orbitals Fe's Mössbauer splittings were mostly 1.6 to 3 times too large."}, "notes": ["The gradients are for atoms at rest. Vzz is the tensor's principal value of largest size. A coupling is the size of eQVzz/h, for the isotope's tabulated quadrupole moment Q (Stone, IAEA, INDC(NDS)-0833, 2021). A site's number counts its element's sites in the structure's order.", "Spin–orbit coupling is left out, which can move the gradients at and beside Re. In our tests it moved some heavy elements' by next to nothing, and Bi's in Bi₂Se₃ by over half.", "The gradients are those of the magnetic state, whose order, uneven filling of the orbitals or slight distortion can give a site a gradient or an asymmetry that the structure's symmetry forbids. Where it makes a site's atoms differ, the largest is given. An NQR line leaves out the hyperfine field of that order, which would split it.", "The remaining notes are on the crystal's structure and ground state.", "In our tests on oxides, the gap in r²SCAN with a U missed measured ones by 0.5 eV on average, and was about as often too wide as too narrow.", "With spin–orbit coupling a gap in r²SCAN+U is usually too narrow, so it needn't be nearer the real one than the gap without.", "r²SCAN+U can choose the wrong magnetic order, or give one to a crystal that really has none."], "caution": "The crystal's structure or ground state is in some doubt; see the notes after the results.", "structure": {"cell": {"a": 7.89}, "sites": [["Sr", "8c", 0.25, 0.25, 0.25], ["Fe", "6b", 0, 0.5, 0.5], ["Re", "2a", 0, 0, 0], ["O", "12d", 0.25, 0, 0.5], ["O", "12e", 0.2357, 0, 0]], "relaxed_in": "r²SCAN+U (U = 2.5 eV on Fe)", "starting_structure": "a calculated one from the Materials Project"}, "values": {"sites": {"Sr": {"Vzz_1e21_V_per_m2": 5.48, "asymmetry": 0.0, "isotope": "87Sr", "quadrupole_coupling_size_MHz": 40.4, "highest_NQR_line_MHz": 6.74}, "Fe": {"Vzz_1e21_V_per_m2": 10.0, "asymmetry": 0.0}, "Re": {"Vzz_1e21_V_per_m2": 0.0}, "O1": {"Vzz_1e21_V_per_m2": 4.4, "asymmetry": 0.0, "Vzz_axis": "along ⟨100⟩ (towards a neighbouring Fe)", "isotope": "17O", "quadrupole_coupling_size_MHz": 2.72, "highest_NQR_line_MHz": 0.816}, "O2": {"Vzz_1e21_V_per_m2": 2.55, "asymmetry": 0.0, "Vzz_axis": "along ⟨100⟩ (towards a neighbouring Re)", "isotope": "17O", "quadrupole_coupling_size_MHz": 1.58, "highest_NQR_line_MHz": 0.473}}}, "ground_state": {"method": "r²SCAN+U", "program": "dft", "energy_above_hull_meV_per_atom": 13, "magnetic_order": "antiferromagnetic"}, "notes_on_the_results": {"notes": ["By Löwdin's projections, O1's p orbital along the axis of Vzz holds 1.65 electrons, and the two across it 1.73 each on average; O2's p orbital along the axis of Vzz holds 1.62 electrons, and the two across it 1.66 each on average. These counts move charge from anions to cations, so they compare only between sites with like neighbours, and to about 0.03 electron. In our tests an imbalance of under 0.2 electron followed the gradient poorly.", "The remaining notes are on the crystal's structure and ground state.", "The ground state's band edges weren't searched for again with spin–orbit coupling, so its gap with that may be too wide."]}, "run_times": {"this_property": ["r²SCAN+U single point with electric field gradients (40 atoms, 5×5×5 k-mesh, spin-polarised): 20 s on 16 vCPUs (Intel Xeon).", "r²SCAN+U single point (40 atoms, 5×5×5 k-mesh, spin-polarised): 21 s on 16 vCPUs (Intel Xeon).", "Together these used 11 vCPU-minutes."]}}